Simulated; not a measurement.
{"formula": "Pt2VGa", "space_group": "P4/mmm", "property": "magnetic ground state among collinear orders", "method": {"name": "r²SCAN", "program": "dft", "known_error": "On metals of V to Ni other than oxides and halides in our tests, it told rightly whether a magnet has a net moment or is an antiferromagnet in 82 of 96, made strong magnets' net moments 14% too large on average, and gave moments to 13 of 22 that have no magnetic order. Its competing phases and elements may have used any of our builds. Put on one zero, their energies agreed within 0.13 meV per atom in nine of ten, but about one magnetic run in fifty ended in another state."}, "notes": ["The moments are spins alone, and a site's is that within a sphere whose radius is about 0.4 of its atom's shortest bond.", "The values with spin–orbit coupling rest on a further run, with no atom moved and the spins started along c. All the others leave it out.", "Plain r²SCAN's moments in the antiferromagnetic metals that we tested were about right where the measured ones are large, but 1 to 2 μB too high where those are about 2 μB or less. Plain r²SCAN also gives moments, small or large, to many metals that have no magnetic order."], "caution": "Some of these results are doubtful; see the notes after them.", "values": {"magnetic_order": "antiferromagnetic", "kind_of_order_is_decided_in_this_method": true, "net_moment_μB_per_formula_unit": 0.0, "site_moments_μB": {"V": [1.79, -1.79]}, "with_spin_orbit": {"sizes_of_spin_moments_μB": {"V": 1.76}}, "without_it_on_the_same_k_points": {"sizes_of_spin_moments_μB": {"V": 1.77}}, "list_of_orders": [{"order": "the ground state's order (spins opposed in all of the V–V pairs at 2.83 Å, none at 4.00 Å and none at 7.34 Å)", "energy_meV_per_magnetic_atom": -200}, {"order": "spins opposed in all of the V–V pairs at 2.83 Å, none at 4.00 Å and half at 7.34 Å", "energy_meV_per_magnetic_atom": -189}, {"order": "spins opposed in all of the V–V pairs at 2.83 Å, none at 4.00 Å and all at 7.34 Å", "energy_meV_per_magnetic_atom": -181}, {"order": "spins opposed in half of the V–V pairs at 2.83 Å, all at 4.00 Å and none at 7.34 Å", "energy_meV_per_magnetic_atom": -124}, {"order": "parallel spins", "energy_meV_per_magnetic_atom": 0}]}, "structure": {"cell": {"a": 2.801, "c": 7.451}, "sites": [["Pt", "2g", 0, 0, 0.2585], ["V", "1c", 0.5, 0.5, 0], ["Ga", "1d", 0.5, 0.5, 0.5]], "relaxed_in": "r²SCAN", "starting_structure": "a calculated one from the Alexandria database"}, "ground_state": {"method": "r²SCAN", "program": "dft", "energy_above_hull_meV_per_atom": 70}, "notes_on_the_results": {"notes": ["By their coarse meshes of k-points, the list's energies can be several meV off.", "Spins are opposed in all of the V–V pairs at 2.80 Å and in none at 3.96 Å. The spins form alternating (110) layers, 2.0 Å apart.", "This is the lowest state found from ten collinear starts. The list's distances and energies, per V, are from rougher runs with fewer k-points, on the structure relaxed from parallel spins. With the two compared states relaxed and with the full k-points, this state lies 217 meV per V below parallel spins. The list leaves out further states, from −102 up."]}}